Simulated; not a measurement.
{"formula": "Hf2NbRu3", "space_group": "P4/mmm", "property": "optical response and colour of a metal", "method": {"name": "r²SCAN", "program": "dft", "known_error": "In our tests on 21 metals, its reflectance near 633 nm missed the measured one by 4 percentage points in the median, but by 19 to 28 in copper, TiN and AuAl₂, and in an earlier test by 38 in VN."}, "notes": ["The spectrum is that of independent particles, without local fields or spin–orbit coupling. The free electrons' damping isn't calculated, but taken as 0.1 eV. The transitions between bands are smeared by 0.1 eV, and their lifetimes, which would smooth peaks and dips, are left out.", "A reflectance is a flat surface's at normal incidence, and the colour is that of its mirror reflection in daylight. They and ε are means over polarisations. The film is free-standing and has that mean ε, and the sunlight is AM1.5G. The sphere is far smaller than the wavelength, and a value for a range is a mean over photon energy. The dip is the lowest clear local minimum from 390 to 750 nm, and its place is only rough.", "The lowest plasmon is taken as the first energy at which ε₁ rises through zero with an ε₂ under 2, or under 5 if that zero is sharp. The strongest peak of energy loss can lie far higher. Over 8 eV ε₁ often grazes zero, so the plasmon can be many eV wide, and another zero could have counted. Its energy hasn't been tested against measurement."], "values": {"unscreened_plasma_energy_of_free_electrons_eV": 3.82, "least_unscreened_plasma_energy_over_polarisations_eV": 2.7, "polarisation_of_plasmon_and_onset": "across c", "lowest_plasmon_eV": 15.36, "interband_onset_eV": null, "reflectance_percent": {"450 nm": 51, "550 nm": 52, "633 nm": 51, "650 nm": 50}, "permittivity_at_633_nm": {"ε1": 12, "ε2": 23}, "dip_in_reflectance": {"wavelength_nm": 700, "reflectance_percent": 49}, "interband_ε2": {"0.5 eV": 53, "0.75 eV": 45, "1 eV": 41, "1.25 eV": 28, "1.5 eV": 22, "2 eV": 23, "3 eV": 21, "5 eV": 16}, "colour_CIELAB": {"L*": 77, "a*": -1, "b*": 1, "C*": 1}, "sunlight_absorbed_by_an_opaque_piece_percent": 44, "daylight_through_a_10_nm_film_percent": 18, "width_of_hyperbolic_range_eV": 0.0, "absorption_of_a_small_sphere_in_water_um2_per_um3": {"400 to 700 nm": 9.1, "700 to 1350 nm": 5.0}, "mean_interband_ε2_from_800_to_2500_nm": 37}, "structure": {"cell": {"a": 3.203, "c": 9.622}, "sites": [["Hf", "2g", 0, 0, 0.3316], ["Nb", "1a", 0, 0, 0], ["Ru", "1d", 0.5, 0.5, 0.5], ["Ru", "2h", 0.5, 0.5, 0.1633]], "relaxed_in": "r²SCAN", "starting_structure": "a calculated one from the Alexandria database"}, "ground_state": {"method": "r²SCAN", "program": "dft", "energy_above_hull_meV_per_atom": 34, "magnetic_order": "none"}, "notes_on_the_results": {"notes": ["The free electrons' plasma energy is 3.82 eV (4.3 across c and 2.7 along c). The plasmon is given for light polarised across c, where the crystal conducts best. That polarisation's ε₁ first rises through zero at 1.21 eV, but with an ε₂ of 27 that is too damped to count as a plasmon. The lowest zero that is sharp, or has little loss, is the plasmon at 15.36 eV.", "For light polarised across c, the ε₂ of the transitions between bands is already over 1 at 0.3 eV, the lowest energy that is looked at, so no onset is given. A clear window, in which it stays under 1 just above the plasmon, is looked for only where the plasmon lies under 5 eV.", "The absorption of a small sphere of it in water has no strong, clear peak between 0.5 and 5 eV, but rises to 32 μm² per μm³ by 5 eV. The sphere's plasmon needs ε₁ near −3.5 and a small ε₂.", "From 0.46 eV to 1.01 eV, ε₁ is negative for one polarisation and positive for another, and that is the widest of several such stretches. But to count as hyperbolic it has to be larger in size than ε₂ in both, and no such range is 0.05 eV wide. Within that stretch it comes nearest at 0.62 eV, where ε is −28 + 50i across c and 27 + 46i along c."]}, "run_times": {"this_property": ["r²SCAN single point with independent-particle optics (6 atoms, 588 k-points, 147-point k-mesh for the optics, 119 bands, k·p interpolation between the k-points): 77 s on 4 vCPUs (AMD EPYC)."]}}